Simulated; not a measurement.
{"formula": "Y2Co3Ru3B4", "space_group": "P2/m", "property": "Bader charges", "method": {"name": "r²SCAN, with Bader's analysis of the density", "program": "our DFT code", "known_error": "In our tests on over 100 crystals, our DFT code's and VASP's mean charges of an element differed by 0.01 e in the median, and by about 0.3 e at most, in perchlorates, where our DFT code's match a calculation with all the electrons."}, "notes": ["Sites are numbered by element in the order of the structure's list, and are given only where an element's atoms differ by 0.05 e or more.", "A Bader charge is not an oxidation state: in a salt it's usually smaller, and in an alloy it also counts how the atoms share the space.", "Our own script averages the atoms' charges, and gives any maximum of the density on a bond between two like atoms of a non-metal or metalloid to those atoms.", "Electrons between the atoms, as in an electride, count as an atom's unless the density has a maximum there.", "The remaining notes are on the crystal's structure and ground state.", "r²SCAN puts the magnetic metals Cr, Fe and Co too low in energy beside many of their compounds, so one that has been made can seem unstable, most of all where that element is among its competing phases.", "r²SCAN can give a metal moments that are too large, or that the real one lacks, and can choose the wrong order."], "values": {"mean_charges_e": {"Y": 1.66, "Co": -0.09, "Ru": -0.47, "B": -0.41}, "charges_of_unlike_sites_e": {"Co1": -0.14, "Co2": -0.14, "Co3": 0.03, "B1": -0.38, "B2": -0.45}, "mean_basin_volumes_Å3": {"Y": 13.5, "Co": 11.7, "Ru": 16.0, "B": 8.5}}, "structure": {"cell": {"a": 5.127, "b": 3.012, "c": 9.339, "beta": 92.09}, "sites": [["Y", "2m", 0.2623, 0, 0.2421], ["Co", "1b", 0, 0.5, 0], ["Co", "1e", 0.5, 0.5, 0], ["Co", "1f", 0, 0.5, 0.5], ["Ru", "1h", 0.5, 0.5, 0.5], ["Ru", "2n", 0.2331, 0.5, 0.7552], ["B", "2m", 0.2432, 0, 0.5863], ["B", "2m", 0.2451, 0, 0.9258]], "relaxed_in": "r²SCAN", "starting_structure": "a calculated one, made by putting other elements into a structure from the Materials Project or the Crystallography Open Database and relaxing it with the learned potential PET-OMat"}, "ground_state": {"method": "r²SCAN", "program": "our DFT code", "energy_above_hull_meV_per_atom": 36, "magnetic_order": "ferrimagnetic"}, "run_times": {"this_property": ["Our DFT code, r²SCAN single point with Bader charges (12 atoms, 616 k-points, spin-polarised): 67 s on 16 vCPUs (AMD EPYC)."]}}